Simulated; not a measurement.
{"formula": "ScMnPt2", "space_group": "Pmmm", "property": "orbital make-up of the electronic states", "method": {"name": "r²SCAN, with Löwdin's projections of the states", "program": "our DFT code", "known_error": "In our tests on 61 crystals, our DFT code and VASP agreed within 0.05 eV on a centre and 1 point on a share nine times in ten, but another choice of orbitals often changes a share by 10 to 60% of itself, and typically moves a centre by 0.1 eV, or by 0.3 for an early metal's d and 0.7 for a metal's p."}, "notes": ["Our DFT code projects the states on free atoms' orbitals, made orthogonal by Löwdin's method, and our own script averages over energy, so counts and shares are approximate.", "A shell's centre is the mean energy of the middle 80% of its filled states, over all its element's atoms, and its marks are the means around their 10% and 90% points. Its count includes its share of the bonds, so a formally empty shell has one too.", "Energies are from the Fermi level, and states are counted down to −12 eV, or −17 for Sc 3d. A shell may have gaps between its marks, so its centre is a mean and needn't be a level. Weight in a distant band can pull a mark far out, and the centre too.", "Densities of states are of both spins, and are converged to about 5%, except beside narrow peaks and in dips. Those at the Fermi level are averaged over about 0.1 eV, so beside a steep edge they take in its tail.", "The rest of the states lies in shells that aren't named, such as most elements' outer s, or in no orbital, as between the atoms. Most metals' empty p shells aren't projected on, so their neighbours' counts and shares take in part of that weight.", "The d shell of Sc is wide enough to take in part of the neighbours' states, so its weight in the filled states and at the Fermi level can be too high.", "These states are calculated without spin–orbit coupling, which would split Pt 5d.", "The remaining notes are on the crystal's structure and ground state.", "r²SCAN can give a metal moments that are too large, or that the real one lacks, and can choose the wrong order."], "caution": "The crystal's structure or ground state is in some doubt; see the notes after the results.", "values": {"filled_shells": {"Sc 3d": {"electrons_per_atom": 1.9, "centre_eV": -3.08, "lower_mark_eV": -5.5, "upper_mark_eV": -0.6}, "Mn 3d": {"electrons_per_atom": 5.4, "centre_eV": -3.58, "lower_mark_eV": -5.4, "upper_mark_eV": -1.8}, "Pt 5d": {"electrons_per_atom": 9.1, "centre_eV": -3.76, "lower_mark_eV": -5.4, "upper_mark_eV": -2.0}}, "states_at_the_fermi_level_per_eV_per_atom": 0.33, "mean_states_per_eV_per_atom_in_ranges_from_the_fermi_level": {"−1.5 to 0 eV": 0.36, "−0.3 to 0 eV": 0.32, "0 to 0.3 eV": 0.33, "0 to 1.5 eV": 0.75}, "shares_at_the_fermi_level_percent": {"Sc 3d": 23, "Pt 5d": 23, "Mn 3d": 16, "the rest": 37}, "states_at_the_fermi_level_per_eV_per_atom_of_its_element": {"Sc 3d": 0.31, "Mn 3d": 0.22, "Pt 5d": 0.15}}, "structure": {"cell": {"a": 3.211, "b": 3.455, "c": 5.87}, "sites": [["Sc", "1a", 0, 0, 0], ["Mn", "1c", 0, 0, 0.5], ["Pt", "2t", 0.5, 0.5, 0.2594]], "relaxed_in": "r²SCAN", "starting_structure": "a calculated one from the Alexandria database"}, "ground_state": {"method": "r²SCAN", "program": "our DFT code", "energy_above_hull_meV_per_atom": 26, "magnetic_order": "antiferromagnetic"}, "notes_on_the_results": {"notes": ["Within 1.5 eV of the Fermi level the density of states, per eV and atom and averaged over about 0.1 eV, is highest (1.43) at the upper end of that range. Within 1.5 eV of the Fermi level it is lowest (0.31) at −0.20 eV.", "The remaining notes are on the crystal's structure and ground state.", "The crystal's relaxation began in space group P4/mmm with 4 atoms in the primitive cell, and didn't keep that symmetry.", "The crystal lies 26 meV per atom above another structure of this formula, one from OQMD in space group P4/mmm.", "Against the structure on which the magnetic orders were first compared, the lowest one's relaxation strains the crystal by up to 3.8%."]}, "run_times": {"this_property": ["Our DFT code, r²SCAN single point with density of states (8 atoms, 360 k-points, 2,090-point k-mesh for the density of states, spin-polarised): 38 s on 16 vCPUs (Intel Xeon)."]}}